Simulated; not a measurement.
{"formula": "TaC", "space_group": "Fm-3m", "property": "surface energy and work function", "of": {"face": "(1 1 1)", "termination": "half a plane of Ta, with C at 1.29 Å beneath it as cut"}, "method": {"name": "r²SCAN on a slab", "program": "dft", "known_error": "In our r²SCAN tests, work functions were 0.2 eV too low on average and up to 0.7 (37 faces of 16 crystals), and five elements' mean surface energies within 21% of measurement; compounds' are untested."}, "notes": ["The surface stress is rough: in our test on one face of a metal, it went from 0.8 to 1.9 N/m with the mesh and the thickness.", "The cut leaves half of one plane on each side, and a face that ends in a whole plane can have very different values.", "The cut breaks 58.0 Ta–Ta (3.16 Å) and 34.8 Ta–C (2.23 Å) bonds per nm², for the two new faces together.", "The slab is bare and stoichiometric. A learned potential (PET-OMat) chose its cut and starting positions, from which r²SCAN relaxed it. A reconstruction may have been missed, and no other thickness was tried.", "The values leave out spin–orbit coupling."], "values": {"surface_energy_J_per_m2": 3.71, "work_function_eV": 3.86, "tensile_surface_stress_averaged_over_directions_N_per_m": 0.6, "outer_atoms_move_out_from_slab_middle_A": {"Ta": -0.28}}, "measured": ["Measured on TaC (phase not stated): mean surface energy 1.29 J/m² (1373 K).", "Measured on TaC (Fm-3m): work function 3.93 eV (298 K).", "Measured on TaC (Fm-3m): work function 3.8 eV."], "structure": {"cell": {"a": 4.462}, "sites": [["Ta", "4a", 0, 0, 0], ["C", "4b", 0.5, 0.5, 0.5]], "relaxed_in": "r²SCAN", "starting_structure": "a measured one from the Crystallography Open Database", "slab": {"atoms": 24, "thickness_A": 15.5, "surface_cell": {"a": 3.16, "b": 5.46, "gamma": 90.0}}}, "ground_state": {"method": "r²SCAN", "program": "dft", "energy_above_hull_meV_per_atom": 0, "magnetic_order": "none"}, "run_times": {"this_property": ["The learned potential PET-OMat, first guess at the structure, which DFT may not use (2 atoms): 9 s on 4 vCPUs (AMD EPYC).", "The learned potential PET-OMat, screening and relaxations of candidate slabs, 3 runs (at most 112 atoms): from 15 s (1 face) to 41 s (7 faces) on 16 vCPUs, summing to 79 s.", "r²SCAN relaxation in a fixed cell, 4 runs (cell with vacuum): from 12 s (14 atoms, 144 k-points, 5 steps) to 73 s (40 atoms, 54 k-points, 4 steps) on 16 vCPUs (AMD EPYC), summing to 2.8 min.", "r²SCAN single point, 5 runs: from 8 s (2 atoms, 9,720 k-points) to 29 s (4 atoms, 4,914 k-points) on 4 vCPUs (AMD EPYC), summing to 93 s.", "r²SCAN single point, 3 runs (cell with vacuum): from 13 s (20 atoms, 234 k-points) to 52 s (40 atoms, 117 k-points) on 16 vCPUs, summing to 81 s.", "Together these used 94 vCPU-minutes.", "These runs were for 4 cuts of its faces together."]}}